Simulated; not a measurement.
{"formula": "TeO2", "space_group": "Pnma", "property": "band gap under pressure", "method": {"name": "r²SCAN+rVV10, from cells of slightly less and more volume with the shape and atoms relaxed, at 0 K", "program": "dft", "known_error": "In our tests of r²SCAN on nine mostly stiff crystals without moments, the gap's dE/d ln V was on average 1.0 eV from the measured one and its dE/dP 7 meV per GPa, though a soft crystal's error per GPa can be many times that."}, "notes": ["Its molecules, chains or layers are only weakly bound to one another, so the modulus, and any slope per GPa, is rough.", "The slopes leave out spin–orbit coupling, which can change them.", "The remaining notes are on the crystal's structure and ground state.", "The gap in r²SCAN+rVV10 is typically 20 to 30% too narrow, by our tests."], "caution": "Some of these results are doubtful; see the notes after them.", "structure": {"cell": {"a": 5.367, "b": 3.901, "c": 8.111}, "sites": [["Te", "4c", 0.2408, 0.25, 0.0697], ["O", "4c", 0.3827, 0.25, 0.5123], ["O", "4c", 0.4177, 0.25, 0.875]], "relaxed_in": "r²SCAN+rVV10", "starting_structure": "a calculated one from the Alexandria database"}, "values": {"gap_slope_with_pressure_meV_per_GPa": -15.3, "gap_slope_with_log_volume_eV": 0.54, "least_direct_gap_slope_with_log_volume_eV": 0.26, "hydrostatic_bulk_modulus_GPa": 35.1}, "measured": ["Measured on TeO2 (paratellurite, P41212): bulk modulus 44.4 GPa (powder, isothermal, diamond anvil cell XRD).", "Measured on TeO2 (tetragonal, P41212): bulk modulus 47.35 GPa (298 K, adiabatic, Hill average from single-crystal constants, ultrasonic pulse).", "Measured on TeO2 (P43212): bulk modulus 45.3 GPa (single crystal, 303 K, resonant ultrasound spectroscopy)."], "ground_state": {"method": "r²SCAN+rVV10", "program": "dft", "energy_above_hull_meV_per_atom": 69, "band_gap_eV": 3.38, "band_gap_with_spin_orbit_eV": 3.33, "magnetic_order": "none"}, "notes_on_the_results": {"notes": ["With 2% less and more volume (steps of 0.02 in ln V), and the shape and atoms relaxed, the pressure changes by +0.76 and −0.64 GPa, which is a bulk modulus of 35.1 GPa. Each 1% of volume changes a by 0.11%, b by 0.20% and c by 0.69%.", "The r²SCAN+rVV10 gap changes by −10 meV when squeezed and by +12 meV when stretched, so dE/d ln V is 0.54 eV and dE/dP is −15.3 meV per GPa.", "The least direct gap changes by −4 meV when squeezed and by +7 meV when stretched, so its dE/d ln V is 0.26 eV and its dE/dP is −7.5 meV per GPa.", "In this method a strain lowers the structure's energy, so it is mechanically unstable, and these results are for it with its symmetry kept.", "A slope of under 1 eV in the volume is within the method's error, so even its sign is unsure.", "The remaining notes are on the crystal's structure and ground state.", "The crystal lies 69 meV per atom above another structure of this formula, a measured one (COD 1530871) in space group P4_32_12, whose strongest bonds, judged by their lengths, form a three-dimensional network."]}, "run_times": {"this_property": ["r²SCAN+rVV10 relaxation in a fixed cell, 6 runs (12 atoms, 210 k-points): from 7 s (1 step) to 13 s (5 steps) on 16 vCPUs (AMD EPYC), summing to 62 s.", "r²SCAN+rVV10 single point with band energies, 3 runs (12 atoms, 48 k-points, bands at 63 k-points): 11 s each on 4 vCPUs (AMD EPYC), summing to 33 s.", "Together these used 19 vCPU-minutes."]}}